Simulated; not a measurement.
{"film": "amorphous In–Ga–Zn oxide (In:Ga:Zn = 5:1:3)", "defect": "one added O", "method": "Plane-wave PAW DFT in our DFT code, at the one k-point (¼, ¼, ¼) and at the film's own fixed lattice. r²SCAN found the structures, with the middle of a smooth cutoff at 330 eV in the searches and then at 540 eV. HSE06, DD-PBE0 and HISS are single points at those structures, at 510 eV. DD-PBE0 has 1/ε∞ = 0.255 of exact exchange, by the film's calculated ε∞, and HISS is a double range-separated hybrid. An even number of electrons was relaxed without spin, and then tested for a lower magnetic state in r²SCAN, but in the hybrids only at a peroxide's saddles with a narrow gap. \"HSE06, relaxed\" is no single point, but has each structure converged again in HSE06. At each charge DFT relaxed starting structures about the site. Where a first round of those gave a form of the wanted sort, with an even number of electrons, a learned potential proposed more. The lowest form of that sort was taken, which needn't be the lowest in the cell. Where hops were searched, it then settled, step by step, into any lower minimum that it reaches with its charge kept, either over less than 0.2 eV or, if that minimum is no hop away, by a way no higher than its lowest hop. The film wasn't annealed about it. At −2 the added O is an oxide ion like the rest, and is taken to be the one that is left over when all O are matched to the perfect film's sites by the least movement. At 0 two O are bonded, as a peroxide. The first starts lay within about 3.5 Å of the chosen O, and were followed wherever they relaxed to. The charge −1, which has one hole within 4.2 Å of the added O, was searched from their forms. A single hole counts as trapped if two atoms have at least 0.45 of its spin in r²SCAN, by Hirshfeld's moments. r²SCAN tends to spread a hole, and to distort the film too little about it. It may find none where a hybrid would, and the hybrids' single points may bind one too weakly. That, or a missed form, would make the correlation energy U too low. So a hole was also relaxed in HSE06 directly, with the metals pushed back from one O near the defect, and the spin set there. It began from r²SCAN's lowest minimum, or from the form with no hole, and r²SCAN's starts may include its result. In \"HSE06, relaxed\", levels and comparisons between sites take the lower of the two forms, unless that hole went over 4.2 Å away. Where it's over 0.1 eV the lower, those comparisons leave out the other methods' values that involve this charge, as a film's means always do. They leave out those values in every method where HSE06's hole didn't stay at the defect, and r²SCAN's lies over 0.2 eV above one that spread or went elsewhere. A formation energy has the Fermi level at the same method's conduction edge, counts O from ½O₂ at rest, and has Kumagai and Oba's correction for a charge's images. A level (q/q′) is the Fermi level at which those charges' lowest forms tie. Unless they say otherwise, levels are counted from the same method's conduction edge in the perfect cell, with its atoms at rest, so a positive one is in the band. The valence edge is that cell's highest filled level, and a level under it means that the holes would rather be in the band. Two charges' forms may lie at different places, and what is calculated from both then includes the energy of that move. A site that has no such form, as one that traps nothing, has no value. Two sites that lead to one form count once. Each quantity is over the sites that have it in all the methods shown, if there are at least four, and a method that lacks over a fifth of its sites isn't shown. Any groups are by the metals about the defect's anion, or for a level or a filling about the O that was taken out.", "film's_making": "The film is modelled by 6 cubic, periodic and stoichiometric cells of 168 atoms, with no surface and no hydrogen of their own. A learned potential cooled each from a melt, at 10 K/ps from 1,900 to 700 K, at no pressure. 2 more of this film's cells were dropped for beginning to crystallise. r²SCAN relaxed the cells to zero pressure, though a cube keeps a shear stress of about 1 GPa, and aged them: it put a vacancy (neutral, and +2) or a proton at each O, or a hydride beside each metal atom, relaxed, undid that and relaxed again, and kept any form that was over 0.04 eV lower with no O–O or metal–metal bond. A wider search can still find lower ones. A sputtered or ALD film isn't made so, and its structure may differ.", "known_errors": {"levels": "At 30 sites of ten such defects in three compositions, r²SCAN's search was repeated with up to twice the starts and other random shakes. Of their 55 forms, 51 kept their energy within 0.05 eV. The other four differed by 0.3 to 0.5 eV (20 to 35% of r²SCAN's mean gap), two each way, so a search can miss a lower form. In cells four times as large, relaxed again in r²SCAN at the lower cutoff and with no new search, 55 formation energies moved by 0.13 eV, and 39 levels by 0.12 (root mean squares; both about 9% of that gap). Those of charged added O, of two holes and of two trapped electrons moved by up to 0.5. At the same structures, 16 r²SCAN levels differed in VASP by 0.04 eV, and 47 formation energies by 0.08 (root mean squares; 3 and 6% of that gap). From each method's conduction edge, 27 two-electron levels of added O, and of N, F or Cl in an O's place, lay on average 0.60 eV higher in r²SCAN than in the RPA with G₀W₀'s edge, and 0.42 higher in HSE06 (20 and 14% of G₀W₀'s gap). DD-PBE0's and HISS's differed from the RPA's by 2 and 4% of it (root mean squares)."}, "lab_check": {"levels": "No energy or level of this defect in an amorphous film was compared with a measurement, so those and their trends with composition are unchecked. We found no sound measured energy of a peroxide of In, Ga or Zn. In crystals, the enthalpies of making Li₂O₂, SrO₂ and BaO₂ from their metals' oxides and O₂ were compared with measured ones, at 298 K and with r²SCAN's harmonic modes. HSE06's were too high by 0.29 eV for each added O (a root mean square; 49% of their size), which misses our bar of 0.2 eV, DD-PBE0's by 49%, HISS's by 41% and r²SCAN's by 27%. HSE06's changes between metals were off by 17% of the measured changes, within our bar of 50%. HSE06's gap of amorphous InGaZnO₄ is 21% under measured ones, and DD-PBE0's and HISS's are 8 to 9% over."}, "density_g/cm³": 6.31, "sites": "12 in 6 cells, each an O that was chosen at random, apart from its cell's others", "of_which_are_in_a_lower_form_of_their_cell,_to_which_the_defect_led,_and_needn't_be_typical": 1, "of_which_had_their_hops_searched,_and_so_could_settle_lower": 12, "mean_gap_eV": {"r²SCAN": 1.07, "HSE06": 2.13, "DD-PBE0": 2.87, "HISS": 3.04, "HSE06, relaxed": 2.18}, "sites_with_a_form_from_r²SCAN's_search,_by_charge": {"0": 12, "−1": 12, "−2": 12}, "sites_with_both_even_charges,_by_the_stablest_at_the_conduction_edge": {"r²SCAN": {"−2": 12}, "HSE06": {"−2": 12}, "DD-PBE0": {"−2": 12}, "HISS": {"−2": 12}, "HSE06, relaxed": {"−2": 11}}, "the level (0/−2) from the conduction edge, in eV": {"sites": 11, "mean": {"r²SCAN": -0.64, "HSE06": -0.76, "DD-PBE0": -1.08, "HISS": -1.17, "HSE06, relaxed": -0.79}, "standard_deviation": {"r²SCAN": 0.1, "HSE06": 0.11, "DD-PBE0": 0.11, "HISS": 0.12, "HSE06, relaxed": 0.12}, "least": {"r²SCAN": -0.79, "HSE06": -0.92, "DD-PBE0": -1.24, "HISS": -1.35, "HSE06, relaxed": -0.96}, "most": {"r²SCAN": -0.45, "HSE06": -0.5, "DD-PBE0": -0.83, "HISS": -0.92, "HSE06, relaxed": -0.52}}, "the level (0/−1) from the conduction edge, in eV": {"sites": 12, "mean": {"HSE06, relaxed": -0.47}, "standard_deviation": {"HSE06, relaxed": 0.19}, "least": {"HSE06, relaxed": -0.86}}, "the level (−1/−2) from the conduction edge, in eV": {"sites": 10, "mean": {"HSE06, relaxed": -1.1}, "standard_deviation": {"HSE06, relaxed": 0.23}, "most": {"HSE06, relaxed": -0.72}}, "the level (0/−2) over the valence edge, in eV": {"sites": 11, "mean": {"r²SCAN": 0.44, "HSE06": 1.38, "DD-PBE0": 1.79, "HSE06, relaxed": 1.39}, "standard_deviation": {"r²SCAN": 0.15, "HSE06": 0.15, "DD-PBE0": 0.15, "HISS": 0.14, "HSE06, relaxed": 0.16}, "least": {"r²SCAN": 0.26, "HSE06": 1.19, "DD-PBE0": 1.6, "HISS": 1.7, "HSE06, relaxed": 1.2}, "most": {"r²SCAN": 0.62, "HSE06": 1.63, "DD-PBE0": 2.05, "HISS": 2.15, "HSE06, relaxed": 1.64}}, "the level (0/−1) over the valence edge, in eV": {"sites": 12, "mean": {"HSE06, relaxed": 1.71}, "standard_deviation": {"HSE06, relaxed": 0.21}, "least": {"HSE06, relaxed": 1.3}}, "the level (−1/−2) over the valence edge, in eV": {"sites": 10, "mean": {"HSE06, relaxed": 1.08}, "least": {"HSE06, relaxed": 0.66}, "most": {"HSE06, relaxed": 1.44}}, "the correlation energy U, which is the second electron's level less the first's, in eV": {"sites": 11, "mean": {"HSE06, relaxed": -0.62}, "standard_deviation": {"HSE06, relaxed": 0.33}, "least": {"HSE06, relaxed": -1.23}, "most": {"HSE06, relaxed": -0.21}}, "the formation energy at charge 0, in eV": {"sites": 12, "mean": {"r²SCAN": 0.71, "HSE06": 0.88, "DD-PBE0": 0.87, "HISS": 0.78, "HSE06, relaxed": 0.87}, "standard_deviation": {"r²SCAN": 0.24, "HSE06": 0.22, "DD-PBE0": 0.22, "HISS": 0.22, "HSE06, relaxed": 0.22}, "least": {"r²SCAN": 0.32, "HSE06": 0.45, "DD-PBE0": 0.44, "HISS": 0.28, "HSE06, relaxed": 0.45}, "most": {"r²SCAN": 1.05, "HSE06": 1.21, "DD-PBE0": 1.19, "HISS": 1.08, "HSE06, relaxed": 1.2}}, "the formation energy at charge −1, in eV": {"sites": 11, "mean": {"HSE06, relaxed": 0.44}, "standard_deviation": {"HSE06, relaxed": 0.24}, "least": {"HSE06, relaxed": -0.03}, "most": {"HSE06, relaxed": 0.8}}, "the formation energy at charge −2, in eV": {"sites": 10, "mean": {"r²SCAN": -0.54, "HSE06": -0.6, "DD-PBE0": -1.25, "HISS": -1.53, "HSE06, relaxed": -0.67}, "most": {"r²SCAN": 0.07, "HSE06": 0.11, "DD-PBE0": -0.54, "HISS": -0.84, "HSE06, relaxed": 0.07}}}